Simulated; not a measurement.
{"formula": "Rb2KCrF6", "space_group": "I4/m", "property": "electric field gradients and quadrupole couplings", "method": {"name": "r²SCAN+U (U = 1 eV on Cr)", "program": "dft", "known_error": "In our tests on 74 crystals, none a known magnet or with a U, 83 quadrupole couplings lay typically 10% from the measured ones, but small ones can be far off, and in four salts with nearly degenerate d orbitals Fe's Mössbauer splittings were mostly 1.6 to 3 times too large."}, "notes": ["The gradients are for atoms at rest. Vzz is the tensor's principal value of largest size. A coupling is the size of eQVzz/h, for the isotope's tabulated quadrupole moment Q (Stone, IAEA, INDC(NDS)-0833, 2021). A site's number counts its element's sites in the structure's order.", "The gradients are those of the magnetic state, whose order, uneven filling of the orbitals or slight distortion can give a site a gradient or an asymmetry that the structure's symmetry forbids. Where it makes a site's atoms differ, the largest is given. An NQR line leaves out the hyperfine field of that order, which would split it.", "The remaining notes are on the crystal's structure and ground state.", "In our tests on five chlorides and bromides, the gap in r²SCAN with a U was up to 1.5 eV too narrow. We have tested no fluoride, whose gap may be several eV too narrow.", "r²SCAN+U can choose the wrong magnetic order, or give one to a crystal that really has none."], "caution": "The crystal's structure or ground state is in some doubt; see the notes after the results.", "values": {"sites": {"Rb1": {"Vzz_1e21_V_per_m2": -1.13, "asymmetry": 0.0, "isotope": "87Rb", "quadrupole_coupling_size_MHz": 3.66, "highest_NQR_line_MHz": 1.83}, "Rb2": {"Vzz_1e21_V_per_m2": -2.95, "asymmetry": 0.07, "isotope": "87Rb", "quadrupole_coupling_size_MHz": 9.52, "highest_NQR_line_MHz": 4.76}, "K1": {"Vzz_1e21_V_per_m2": 0.58, "asymmetry": 0.0, "Vzz_axis": "along c (towards a neighbouring F)", "isotope": "39K", "quadrupole_coupling_size_MHz": 0.84, "highest_NQR_line_MHz": 0.42}, "K2": {"Vzz_1e21_V_per_m2": -1.77, "asymmetry": 0.47, "Vzz_axis": "at right angles to c (towards a neighbouring F)", "isotope": "39K", "quadrupole_coupling_size_MHz": 2.58, "highest_NQR_line_MHz": 1.34}, "Cr1": {"Vzz_1e21_V_per_m2": -1.05, "asymmetry": 0.0, "isotope": "53Cr", "quadrupole_coupling_size_MHz": 3.82, "highest_NQR_line_MHz": 1.91}, "Cr2": {"Vzz_1e21_V_per_m2": -1.41, "asymmetry": 0.26, "isotope": "53Cr", "quadrupole_coupling_size_MHz": 5.13, "highest_NQR_line_MHz": 2.59}, "F1": {"Vzz_1e21_V_per_m2": 6.92, "asymmetry": 0.0}, "F2": {"Vzz_1e21_V_per_m2": 7.76, "asymmetry": 0.06}, "F3": {"Vzz_1e21_V_per_m2": 6.6, "asymmetry": 0.06}, "F4": {"Vzz_1e21_V_per_m2": 7.22, "asymmetry": 0.13}, "F5": {"Vzz_1e21_V_per_m2": 7.2, "asymmetry": 0.12}, "F6": {"Vzz_1e21_V_per_m2": 6.86, "asymmetry": 0.15}, "F7": {"Vzz_1e21_V_per_m2": 7.13, "asymmetry": 0.03}}}, "structure": {"cell": {"a": 13.723, "c": 8.883}, "sites": [["Rb", "4d", 0, 0.5, 0.25], ["Rb", "16i", 0.1062, 0.2124, 0.2255], ["K", "2a", 0, 0, 0], ["K", "8h", 0.237, 0.4129, 0], ["Cr", "2b", 0, 0, 0.5], ["Cr", "8h", 0.0951, 0.6962, 0], ["F", "4e", 0, 0, 0.2846], ["F", "8h", 0.0386, 0.3463, 0], ["F", "8h", 0.0522, 0.8284, 0], ["F", "8h", 0.1375, 0.5648, 0], ["F", "8h", 0.228, 0.7413, 0], ["F", "8h", 0.3743, 0.5624, 0], ["F", "16i", 0.0958, 0.6991, 0.2169]], "relaxed_in": "r²SCAN+U (U = 1 eV on Cr)", "starting_structure": "a calculated one from the Materials Project"}, "ground_state": {"method": "r²SCAN+U", "program": "dft", "energy_above_hull_meV_per_atom": 0, "magnetic_order": "ferromagnetic", "kind_of_order_is_decided_in_this_method": false}, "notes_on_the_results": {"notes": ["The remaining notes are on the crystal's structure and ground state.", "The magnetic order is undecided, since the lowest states are too close to rank with confidence.", "The gap depends on the order: in r²SCAN+U and on the same k-points, another state, with opposed spins and no net moment, has a gap that is 0.07 eV wider."]}, "run_times": {"this_property": ["r²SCAN+U single point with electric field gradients (50 atoms, 48 k-points, spin-polarised): 1.7 min on 16 vCPUs (Intel Xeon)."]}}